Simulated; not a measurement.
{"formula": "CaSc4Se5", "space_group": "C2/m", "property": "plasma frequency and Fermi velocity", "method": {"name": "r²SCAN", "program": "The DFT code and BoltzTraP2 26.3.1", "known_error": "In our tests on 28 metals, its plasma frequencies missed the measured ones by 13% in the median and were mostly too high, most of all in the magnets Fe and FeSn, at 1.7 and 2.6 times the measured."}, "notes": ["BoltzTraP2 interpolated the bands from 5931 irreducible k-points. The sums over the Fermi surface are at 300 K, without spin–orbit coupling. The plasma frequency is Drude's, unscreened. All electrons are taken to have one mean free path λ, which isn't calculated. Correlations that make electrons heavier are left out."], "values": {"plasma_frequency_eV": 3.06, "rms_fermi_velocity_1e5_m_per_s": 4.04, "resistivity_times_mean_free_path_1e-16_ohm_m2": 22.6, "lowest_plasma_frequency_eV": 2.17, "highest_plasma_frequency_eV": 4.02, "resistivity_times_mean_free_path_along_best_axis_1e-16_ohm_m2": 14.6, "resistivity_times_mean_free_path_along_worst_axis_1e-16_ohm_m2": 37.8}, "structure": {"cell": {"a": 13.032, "b": 3.914, "c": 9.614, "beta": 119.45}, "sites": [["Ca", "2a", 0, 0, 0], ["Sc", "4i", 0.1934, 0, 0.7808], ["Sc", "4i", 0.4075, 0, 0.5943], ["Se", "2c", 0, 0, 0.5], ["Se", "4i", 0.2011, 0, 0.3103], ["Se", "4i", 0.3903, 0, 0.1018]], "relaxed_in": "r²SCAN", "starting_structure": "a calculated one from the Alexandria database"}, "ground_state": {"method": "r²SCAN", "program": "dft", "energy_above_hull_meV_per_atom": 46, "magnetic_order": "none"}, "notes_on_the_results": {"notes": ["The plasma frequency is 4.02 eV along b, 2.70 at 12° from a and 2.17 at 12° from the normal to the ab plane, with a root mean square of 3.06. On their own k-mesh, these sums have 0.47 states per eV and atom at the Fermi level.", "The resistivity times λ is 14.6 × 10⁻¹⁶ Ω m² along b, 26.6 at 7° from a and 37.8 at 7° from the normal to the ab plane, with a harmonic mean of 22.6."]}, "run_times": {"this_property": ["r²SCAN single point with band energies, 11 runs (10 atoms, 216 k-points): from 12 s (bands at 111 k-points) to 55 s (bands at 2,093 k-points) on 16 vCPUs (AMD EPYC), summing to 5.4 min.", "BoltzTraP2, band interpolation and Boltzmann transport, 4 runs (10 atoms, 6 bands): from 3 s (111 irreducible k-points) to 21 s (2,093 irreducible k-points) on 4 vCPUs (AMD EPYC), summing to 32 s.", "BoltzTraP2, band interpolation and Boltzmann transport (10 atoms, 6 bands, 5,931 irreducible k-points): 90 s on 32 vCPUs (AMD EPYC).", "Together these used 2.3 vCPU-hours."]}}